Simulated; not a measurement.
{"formula": "BaRuV2O8", "space_group": "C2/m", "property": "relaxed structure and formation energy", "method": {"name": "r²SCAN", "program": "dft", "known_error": "On oxides and halides in our tests, it missed measured formation enthalpies by 0.07 eV per atom and volumes by 1% on average. Its competing phases and elements may have used any of our builds. Put on one zero, their energies agreed within 0.13 meV per atom in nine of ten, but about one magnetic run in fifty ended in another state."}, "notes": ["The hull is built from a list of measured and predicted phases of these elements, in the same method. Most of those were relaxed by a learned potential and then loosely by DFT, which in a few left the potential's cell as it was.", "In our tests the cohesive energies of 22 transition metals missed by 0.4 eV per atom on average, and a compound carries its elements' errors in proportion.", "A label such as O1 counts that element's sites, in the structure's order.", "The formation energy is relative to bcc Ba, hcp Ru, bcc V and O₂ molecules.", "Our list of phases has no other structure of this formula, so none was compared.", "The calculation leaves out spin–orbit coupling, which is strong on Ru, and can change or remove the moments, and with them the order and any gap.", "r²SCAN can choose the wrong magnetic order, or give one to a crystal that really has none."], "caution": "Some of these results are doubtful; see the notes after them.", "structure": {"cell": {"a": 8.65, "b": 5.595, "c": 7.59, "beta": 93.69}, "sites": [["Ba", "2a", 0, 0, 0], ["Ru", "2c", 0, 0, 0.5], ["V", "4i", 0.3714, 0, 0.7048], ["O", "4i", 0.2252, 0, 0.5477], ["O", "4i", 0.3115, 0, 0.9077], ["O", "8j", -0.0152, 0.241, 0.6854]], "relaxed_in": "r²SCAN", "before_relaxation": {"source": "a calculated one from the Open Quantum Materials Database", "space_group": "C2/m", "cell": {"a": 8.316, "b": 5.663, "c": 7.558, "beta": 95.63}, "sites": [["Ba", "2a", 0, 0, 0], ["Ru", "2c", 0, 0, 0.5], ["V", "4i", 0.3845, 0, 0.7066], ["O", "4i", 0.2365, 0, 0.5321], ["O", "4i", 0.3176, 0, 0.91], ["O", "8j", 0.0013, 0.2396, 0.6899]]}}, "values": {"formation_energy_eV_per_atom": -2.404, "energy_above_hull_meV_per_atom": 26, "cohesive_energy_eV_per_atom": 5.77, "band_gap_eV": 0.17, "gap_is_direct": false, "least_direct_gap_eV": 0.24, "density_g_per_cm3": 4.24, "volume_Å3_per_atom": 15.27, "magnetic_order": "ferromagnetic", "kind_of_order_is_decided_in_this_method": false, "net_moment_μB_per_formula_unit": 2.0, "dimensions_of_bonding": 3, "is_polar": false, "nearest_neighbours_Å": {"V–O": 1.66, "Ru–O": 1.96, "Ba–O": 2.74}, "neighbours": {"Ba": "10 O (4 at 2.74, 2 at 2.83 and 4 at 3.29 Å)", "Ru": "6 O at 1.96 Å [RuO₆ octahedron, angles 87 to 93°]", "V": "4 O (1 at 1.66, 1 at 1.68 and 2 at 1.76 Å) [VO₄ tetrahedron, angles 107 to 113°]", "O1": "1 V at 1.68 Å and 1 Ru at 1.96 Å (V–O–Ru 146°)", "O2": "1 V at 1.66 Å and 3 Ba (1 at 2.83 and 2 at 3.29 Å)", "O3": "1 V at 1.76 Å, 1 Ru at 1.96 Å (V–O–Ru 134°) and 1 Ba at 2.74 Å"}, "shortest_distances_of_other_pairs_Å": {"Ru–V": 3.42, "Ba–V": 3.71, "Ba–Ru": 3.8, "V–V": 3.94}, "lowest_mixture_of_other_formulas": [{"formula": "BaV2O6", "space_group": "C222", "share_of_atoms": 0.75, "formation_energy_eV_per_atom": -2.843, "structure_is_from": "the Materials Project"}, {"formula": "RuO2", "space_group": "P4_2/mnm", "share_of_atoms": 0.25, "formation_energy_eV_per_atom": -1.193, "structure_is_from": "the Materials Project"}], "energy_above_that_mixture_meV_per_atom": 26}, "notes_on_the_results": {"notes": ["A learned potential took the first steps in at least one of the crystal's relaxations, and DFT finished the one that gave this structure. No distortion of lower symmetry was looked for, except any that an order of spins or orbitals brings, so the crystal may be unstable against one.", "Opposed spins lay about as low or lower in the rougher runs, and that order may not have been relaxed in the structure by which parallel spins then gained, so the kind of order isn't decided.", "Through its 10 O, Ba shares edges with 6 Ba, 2 Ru and 4 V, and corners with 2 V. Through its 6 O, Ru shares edges with 2 Ba, and corners with 6 V. Through its 4 O, V shares edges with 2 Ba, and corners with 1 Ba and 3 Ru.", "A distortion to a lower symmetry strains the crystal by up to 0.6% and shifts atoms by up to 0.04 Å, which is averaged out in the structure that is given. Before that averaging, Ru has 6 O (2 at 1.93, 2 at 1.96 and 2 at 1.99 Å).", "The band gap is indirect, from a point near k = (0.59, 0.2, −0.33) to a point near k = (0.22, 0.2, −0.06). Both edges of the gap belong to the minority spin. The least direct gap within one spin lies at a point near k = (0.37, 0.23, −0.14). Here k is in the reciprocal axes of the conventional cell.", "Without a U, the gap in r²SCAN of a compound with moments on an open d shell can be several times too narrow."]}, "run_times": {"relaxation_and_ground_state": ["The learned potential PET-OMat, first guess at the structure, which DFT may not use (12 atoms): 15 s on 4 vCPUs (AMD EPYC).", "r²SCAN single point, 3 runs (12 atoms): from 9 s (144 k-points, light settings) to 15 s (48 k-points, spin-polarised) on 4 vCPUs (AMD EPYC), summing to 34 s.", "r²SCAN single point, 19 runs (spin-polarised): from 7 s (12 atoms, 160 k-points, light settings) to 74 s (24 atoms, 288 k-points) on 16 vCPUs (AMD EPYC), summing to 6.2 min.", "r²SCAN relaxation, 3 runs (spin-polarised): from 15 s (12 atoms, 96 k-points, 7 steps) to 49 s (24 atoms, 54 k-points, 11 steps) on 16 vCPUs (AMD EPYC), summing to 84 s.", "r²SCAN single point, 3 runs (24 atoms, 288 k-points, spin-polarised): 71 s to 2.0 min each on 16 vCPUs (Intel Xeon), summing to 4.7 min.", "r²SCAN single point (12 atoms, 224 k-points, spin-polarised): 45 s on 4 vCPUs (Intel Xeon).", "r²SCAN relaxation, 2 runs (24 atoms, 54 k-points, spin-polarised): 43 s (7 steps) and 97 s (8 steps) on 16 vCPUs (Intel Xeon).", "r²SCAN single point with band energies, 2 runs (12 atoms, 224 k-points, spin-polarised): 90 s (bands at 382 k-points) and 1.7 min (bands at 45 k-points) on 4 vCPUs (Intel Xeon).", "Together these used 4.2 vCPU-hours."]}}